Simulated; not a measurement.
{"formula": "TiAs2", "space_group": "Pnma", "property": "Bader charges", "method": {"name": "r²SCAN, with Bader's analysis of the density", "program": "our DFT code", "known_error": "In our tests on over 100 crystals, our DFT code's and VASP's mean charges of an element differed by 0.01 e in the median, and by about 0.3 e at most, in perchlorates, where our DFT code's match a calculation with all the electrons."}, "notes": ["Sites are numbered by element in the order of the structure's list, and are given only where an element's atoms differ by 0.05 e or more.", "A Bader charge is not an oxidation state: in a salt it's usually smaller, and in an alloy it also counts how the atoms share the space.", "Our own script averages the atoms' charges, and gives any maximum of the density on a bond between two like atoms of a non-metal or metalloid to those atoms.", "Electrons between the atoms, as in an electride, count as an atom's unless the density has a maximum there."], "caution": "The crystal's structure or ground state is in some doubt; see the notes after the results.", "structure": {"cell": {"a": 6.594, "b": 3.567, "c": 8.594}, "sites": [["Ti", "4c", 0.2355, 0.25, 0.1626], ["As", "4c", 0.074, 0.25, 0.8542], ["As", "4c", 0.1271, 0.25, 0.4569]], "relaxed_in": "r²SCAN", "starting_structure": "a calculated one from the Alexandria database"}, "values": {"mean_charges_e": {"Ti": 1.45, "As": -0.73}, "charges_of_unlike_sites_e": {"As1": -0.91, "As2": -0.54}, "mean_basin_volumes_Å3": {"Ti": 10.1, "As": 20.2}}, "ground_state": {"method": "r²SCAN", "program": "our DFT code", "energy_above_hull_meV_per_atom": 20, "magnetic_order": "none"}, "notes_on_the_results": {"notes": ["The remaining notes are on the crystal's structure and ground state.", "Another structure of this formula, one from the Materials Project in space group Pnnm, lies 9 meV per atom below the crystal."]}, "run_times": {"this_property": ["Our DFT code, r²SCAN single point with Bader charges (12 atoms, 420 k-points): 80 s on 4 vCPUs (Intel Xeon)."]}}